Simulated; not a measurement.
{"formula": "Ca3Th2ZrN6", "space_group": "C2/m", "property": "band gap", "method": {"name": "HSE06, without phonons or spin–orbit coupling, but for the values that name the coupling", "program": "dft", "known_error": "In our tests on 150 semiconductors to which it gave 1 to 4 eV, HSE06 missed the measured gap by 0.3 eV on average, and was up to about 1 eV too narrow in ionic ones."}, "notes": ["The change that spin–orbit coupling makes to the gap is from HSE06 made self-consistent with it.", "In our tests on 16 gaps under 4 eV, HSE06 with the coupling was 0.2 eV narrower than measured on average, and it can be 1 eV narrower in an ionic crystal.", "Coordinates of k are in the reciprocal axes of the conventional cell."], "structure": {"cell": {"a": 15.474, "b": 3.536, "c": 7.048, "beta": 102.35}, "sites": [["Ca", "2a", 0, 0, 0], ["Ca", "4i", 0.3429, 0, 0.6709], ["Th", "4i", 0.3361, 0, 0.1777], ["Zr", "2c", 0, 0, 0.5], ["N", "4i", 0.1479, 0, 0.5784], ["N", "4i", 0.1695, 0, 0.0678], ["N", "4i", 0.4959, 0, 0.2777]], "relaxed_in": "r²SCAN", "starting_structure": "a calculated one from the Alexandria database"}, "values": {"band_gap_eV": 1.95, "gap_type": "indirect", "valence_top_at": "zone-boundary point k = (0.5, 0.5, 0)", "conduction_bottom_at": "zone-boundary point k = (1, 0, 0)", "least_direct_gap_eV": 2.11, "least_direct_gap_at": "zone-boundary point k = (0.5, 0.5, 0)", "band_gap_with_spin_orbit_eV": 1.7, "least_direct_gap_with_spin_orbit_eV": 1.86}, "ground_state": {"method": "r²SCAN", "program": "dft", "energy_above_hull_meV_per_atom": 47, "band_gap_eV": 1.31, "band_gap_with_spin_orbit_eV": 1.04, "magnetic_order": "none"}, "run_times": {"this_property": ["HSE06 single point with band energies, 2 runs (12 atoms): 9 s (25 k-points, bands at 2 k-points) and 31 s (96 k-points, bands at 3 k-points) on 16 vCPUs (Intel Xeon).", "HSE06+SOC single point with band energies (12 atoms, 25 k-points, bands at 2 k-points): 81 s on 16 vCPUs (Intel Xeon).", "Together these used 32 vCPU-minutes."]}}